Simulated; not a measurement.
{"formula": "SiC", "space_group": "F-43m", "property": "a dopant's or impurity's charge states, levels and formation energy", "of": {"defect": "Na on C's site"}, "series": ["Guests on C's site in SiC (F-43m)", "Na on C's site in different crystals"], "results": {"r²SCAN": {"method": {"name": "r²SCAN supercell at one k-point, searched from several starting structures in PBEsol, corrected for its size, and set against HSE06's band edges, with the energies of the states that are stable or nearly so from a larger supercell of 144 atoms", "program": "VASP 6.6.1 for the supercells and the alignment of the band edges, and our DFT code for the host's permittivities, gap in HSE06 and competing phases, with our own scripts for the search, the relaxations and the size correction", "known_error": "As it's run here, against 16 measured levels of s and p elements on a site (12 in Si or Ge), this method was 0.09 eV off on average, or 7% of the gap (34% at worst), where guessing mid-gap is 31% off. That passed our mark. It gave no value for 2 more. The tests of the method as it's run here weren't blind: the calculation, and our rules for which values count, were refined after results on those cases had been seen, though nothing was fitted to them. Formation energies were checked only for 8 interstitial 3d metals in Si, and were 0.43 eV (16%) from measured ones on average, and mostly too low.", "formation_energies": "They are VASP's, all lowered by 0.04 eV, which is our DFT code's difference from it on single points at a charge of +2, each with its own elements. That is because VASP's PAW files here are lighter."}, "values": {"host_band_gap_in_HSE06_eV": 2.23, "stable_charges": [3, 2, 1, 0], "transition_levels": [{"charges": "+3/+2", "above_valence_band_eV": 1.07, "below_conduction_band_eV": 1.16}, {"charges": "+2/+1", "above_valence_band_eV": 1.69, "below_conduction_band_eV": 0.54}, {"charges": "+1/0", "above_valence_band_eV": 1.88, "below_conduction_band_eV": 0.34}], "formation_energy_with_fermi_level_at_valence_band_top_eV": {"+4": 4.27, "+3": 4.13, "+2": 5.2, "+1": 6.88, "0": 8.77}, "formation_energy_with_fermi_level_in_mid_gap_eV": 7.42, "growth_for_these_energies": {"favours_the_defect": "most", "chemical_potentials_from_elements_at_0_K_eV": {"Na": -0.14, "C": -0.59}, "in_equilibrium_with": ["solid NaSi from the Materials Project"]}, "unpaired_electrons": {"+3": 0, "+2": 1, "+1": 0, "0": 1}, "capture_of_a_carrier": {"charge_before": 3, "captures": "electron", "zero_phonon_line_eV": 1.16, "relaxation_energy_eV": 0.55, "mean_phonon_energy_meV": 35, "huang_rhys_factor": 15.8, "classical_barrier_to_nonradiative_capture_eV": 0.17, "emission_peak_if_radiative_eV": 0.61, "emission_width_at_300_K_eV": 0.42}}, "bader_charges": {"method": "Bader's partition of r²SCAN's density in our DFT code, on VASP's structures and spins, in units of e. They are usually much smaller than formal charges.", "by_the_cell's_charge": {"+3": {"guest": 0.72, "atom_that_it_replaces": -2.89, "nearest_neighbours": [{"element": "Si", "count": 3, "mean_charge": 2.6, "in_the_perfect_crystal": 2.89}, {"element": "C", "count": 3, "mean_charge": -2.87, "in_the_perfect_crystal": -2.89}]}, "+2": {"guest": 0.76, "atom_that_it_replaces": -2.89, "nearest_neighbours": [{"element": "Si", "count": 4, "mean_charge": 2.35, "in_the_perfect_crystal": 2.89}, {"element": "C", "count": 4, "mean_charge": -2.92, "in_the_perfect_crystal": -2.89}]}, "+1": {"guest": 0.77, "atom_that_it_replaces": -2.89, "nearest_neighbours": [{"element": "Si", "count": 6, "mean_charge": 2.46, "in_the_perfect_crystal": 2.89}, {"element": "C", "count": 4, "mean_charge": -2.95, "in_the_perfect_crystal": -2.89}]}, "0": {"guest": 0.77, "atom_that_it_replaces": -2.89, "nearest_neighbours": [{"element": "Si", "count": 6, "mean_charge": 2.37, "in_the_perfect_crystal": 2.89}, {"element": "C", "count": 4, "mean_charge": -2.96, "in_the_perfect_crystal": -2.89}]}}}, "second_code": {"method": "Our DFT code repeated the stable states in r²SCAN as single points on VASP's structures and spins, with its own PAW files and its own energies of the elements. It then searched each for a lower electronic state, with the spin free and the atoms held. The structures, the band edges, any change in a larger supercell and any hydrogen-like estimate are taken from the first calculation, so those aren't checked.", "levels_above_valence_band": {"(+3/+2)": {"VASP_eV": 1.07, "dft_eV": 1.09, "difference_as_percent_of_the_gap": 0.8}, "(+2/+1)": {"VASP_eV": 1.69, "dft_eV": 1.71, "difference_as_percent_of_the_gap": 1.0}, "(+1/0)": {"VASP_eV": 1.88, "dft_eV": 1.89, "difference_as_percent_of_the_gap": 0.3}}, "formation_energy_from_the_elements_in_mid_gap": {"VASP_eV": 7.92, "dft_eV": 7.88, "difference_as_percent": -0.5}, "search_by_charge": {"+3": "It found no state more than 0.05 eV lower.", "+2": "It found no state more than 0.05 eV lower.", "+1": "It found no state more than 0.05 eV lower.", "0": "It found no state more than 0.05 eV lower."}}, "g0w0": {"method": "Our DFT code ran G₀W₀ from r²SCAN, without spin–orbit coupling, on the host's own cell, with a k-mesh of 6×6×6, and on the defect's closed shells, with the supercell's 72 sites and one k-point. A closed shell's quasiparticle gives the level with the atoms held, and our own code corrects that for the cell's size, taking its charge as a point. VASP's energy of the relaxation that follows is added where an electron leaves, and subtracted where one arrives. A level that takes several electrons at once is the mean of its steps. These levels weren't converged in the cell's size or checked against measurements, and a d or f level can depend strongly on the functional from which G₀W₀ starts.", "host's_gap_eV": 2.59, "levels": {"(+3/+2)": {"r²SCAN's_level_as_percent_of_HSE06's_gap": 48, "G₀W₀'s_level_above_its_valence_band_eV": 1.03, "as_percent_of_its_gap": 40, "steps": [{"from_charge": 3, "to_charge": 2, "G₀W₀'s_level_with_the_atoms_held_eV": 1.31, "r²SCAN's_relaxation_energy_in_the_first_supercell_eV": 0.59, "change_in_a_larger_supercell_eV": 0.31}]}, "(+2/+1)": {"r²SCAN's_level_as_percent_of_HSE06's_gap": 76, "G₀W₀'s_level_above_its_valence_band_eV": 1.65, "as_percent_of_its_gap": 64, "steps": [{"from_charge": 1, "to_charge": 2, "G₀W₀'s_level_with_the_atoms_held_eV": 1.05, "r²SCAN's_relaxation_energy_in_the_first_supercell_eV": 0.22, "change_in_a_larger_supercell_eV": 0.37}]}}}}, "HSE06": {"method": {"name": "HSE06 supercell at one k-point, with the atoms relaxed from where r²SCAN left them after a search in PBEsol, and corrected for its size, with r²SCAN's changes of energy in a larger supercell of 144 atoms", "program": "Our DFT code, after the semilocal runs in VASP 6.6.1, with our own scripts for the search, the relaxations and the size correction", "known_error": "As it's run here, against 18 measured levels of s and p elements on a site (13 in Si or Ge), this method was 0.08 eV off on average, or 9% of the gap (36% at worst), and mostly too high, where guessing mid-gap is 32% off. That passed our mark. The tests of the method as it's run here weren't blind: the calculation, and our rules for which values count, were refined after results on those cases had been seen, though nothing was fitted to them."}, "values": {"host_band_gap_eV": 2.23, "stable_charges": [3, 2, 1, 0], "transition_levels": [{"charges": "+3/+2", "above_valence_band_eV": 1.13, "below_conduction_band_eV": 1.1}, {"charges": "+2/+1", "above_valence_band_eV": 1.65, "below_conduction_band_eV": 0.58}, {"charges": "+1/0", "above_valence_band_eV": 1.8, "below_conduction_band_eV": 0.43, "doubt": "One of its states may have a widely spread carrier, so it is less sure"}]}, "second_code": {"method": "For a random sample, VASP repeated this study in HSE06 with its own PAW files, from the same structures of r²SCAN's, which it relaxed. It shares the host's gap, the step from the supercell's k-point to the valence-band top, the permittivity and r²SCAN's changes in a larger supercell. It tried only the spins that r²SCAN had, and made no search for a lower state.", "levels_above_valence_band": {"(+3/+2)": {"dft_eV": 1.13, "VASP_eV": 1.12, "difference_as_percent_of_the_gap": -0.4}, "(+2/+1)": {"dft_eV": 1.65, "VASP_eV": 1.65, "difference_as_percent_of_the_gap": -0.2}, "(+1/0)": {"dft_eV": 1.8, "VASP_eV": 1.8, "difference_as_percent_of_the_gap": 0.1}}, "formation_energy_from_the_elements_in_mid_gap": {"dft_eV": 8.16, "VASP_eV": 8.19, "difference_as_percent": 0.4}}}, "DD-RSH-CAM": {"method": {"name": "DD-RSH-CAM supercell at one k-point, with the atoms relaxed from where r²SCAN left them after a search in PBEsol, and corrected for its size, with r²SCAN's changes of energy in a larger supercell of 144 atoms", "program": "Our DFT code, after the semilocal runs in VASP 6.6.1, with our own scripts for the search, the relaxations and the size correction", "known_error": "As it's run here, against 16 measured levels of s and p elements on a site (13 in Si or Ge), this method was 0.10 eV off on average, or 10% of the gap (42% at worst), and mostly too high, where guessing mid-gap is 31% off. That passed our mark. It gave no value for 2 more. The tests of the method as it's run here weren't blind: the calculation, and our rules for which values count, were refined after results on those cases had been seen, though nothing was fitted to them."}, "values": {"stable_charges": null, "transition_levels": null}, "second_code": {"method": "For a random sample, VASP repeated this study in DD-RSH-CAM with its own PAW files, from the same structures of r²SCAN's, which it relaxed. It shares the host's gap, the step from the supercell's k-point to the valence-band top, the permittivity and r²SCAN's changes in a larger supercell. It tried only the spins that r²SCAN had, and made no search for a lower state.", "no_value": "Its levels aren't settled, since at a charge of 0 a carrier has a wide orbital, which in so small a cell gains up to 0.3 eV too much by exchange with itself."}}}, "formation_energy_from_the_elements_in_mid_gap": {"about": "The guest comes from its element at 0 K, and any atom that it replaces returns to its own, so no compound limits their chemical potentials. The Fermi level is in the middle of HSE06's gap, and each method has its own lowest charge there. The elements have r²SCAN's structures and magnetic orders in each method, but for weak moments and moves worth under 0.05 eV, and any change that r²SCAN found in a larger supercell is added in each. Unless it's noted otherwise, the r²SCAN and rev-vdW-DF2 values are VASP's, shifted by our DFT code's difference from it on single points in r²SCAN. The HSE06 value comes from the same code and supercells as its levels, with no dispersion forces. The rev-vdW-DF2 value comes from single points in VASP on r²SCAN's structures and spins, at each charge within 0.5 eV of the lowest in r²SCAN. HSE06's and rev-vdW-DF2's formation energies haven't been checked against measurements. The charge in mid-gap is +2 in r²SCAN, +3 in HSE06, +2 in rev-vdW-DF2.", "r²SCAN": {"program": "VASP, shifted towards our DFT code", "charge": 2, "energy_eV": 7.88}, "HSE06": {"program": "our DFT code", "charge": 3, "energy_eV": 8.16, "by_charge_with_fermi_level_at_valence_band_top_eV": {"+3": 4.82, "+2": 5.94, "+1": 7.59, "0": 9.39}}, "rev-vdW-DF2": {"program": "VASP, shifted towards our DFT code", "charge": 2, "energy_eV": 7.74}, "agreement": {"on_the_sign": "they agree", "spread_eV": 0.42, "spread_as_percent_of_the_mean_size": 5}}, "explaining_quantities": {"about": "These are for the first supercell, and the charges that came out stable, except those whose energy is only an estimate. Each functional relaxes from the last one's structure, and stops once it's predicted to gain under 8 meV more (16 in r²SCAN, after its first step), so distances may be a few hundredths of an Å off its own minimum, or still the last one's. One k-point can split bonds that should be equal, by as much as 6% for a soft centre in a narrow gap, and so a splitting of that size doesn't show a real distortion. A guest's move off its site may be false too. Orbitals are Kohn–Sham ones at the supercell's one k-point, which misses the band edges, and count from that functional's own valence-band top with no correction for the cell's charge, so they aren't transition levels. The nearest atoms needn't all be bonded.", "host_band_edges_on_r²SCAN's_structure_with_the_mean_potentials_aligned": {"r²SCAN": {"valence_band_top_eV": 0.0, "conduction_band_bottom_eV": 1.72}, "HSE06": {"valence_band_top_eV": -0.49, "conduction_band_bottom_eV": 1.74}}, "host_static_permittivity_in_r²SCAN_principal_values": [9.9, 9.9, 9.9], "r²SCAN": {"moments_and_shares": "within VASP's atomic spheres", "nearest_atoms_of_the_replaced_atom_Å": {"Si": [1.89, 1.89, 1.89, 1.89]}, "by_charge": {"+3": {"nearest_atoms_Å": {"Si": [2.33, 2.34, 2.34, 2.86, 2.86, 2.86, 2.88], "C": [2.37, 2.38, 2.38]}, "guest_off_its_site_Å": 0.94, "largest_move_of_a_host_atom_Å": 0.57, "the_cell's_moment_μB": 0, "highest_filled_orbital": {"eV": 0.19, "percent_on_the_guest": 10}, "lowest_empty_orbital": {"eV": 1.64, "percent_on_the_guest": 2}}, "+2": {"nearest_atoms_Å": {"Si": [2.31, 2.31, 2.64, 2.65, 2.83, 2.83], "C": [2.53, 2.54, 2.54, 2.56]}, "guest_off_its_site_Å": 0.93, "largest_move_of_a_host_atom_Å": 0.83, "the_cell's_moment_μB": 1, "moment_on_the_guest_μB": 0.0, "highest_filled_orbital": {"eV": 0.88, "percent_on_the_guest": 1}, "lowest_empty_orbital": {"eV": 1.54, "percent_on_the_guest": 1}}, "+1": {"nearest_atoms_Å": {"Si": [2.35, 2.35, 2.64, 2.66, 2.8, 2.82], "C": [2.52, 2.52, 2.53, 2.55]}, "guest_off_its_site_Å": 0.96, "largest_move_of_a_host_atom_Å": 0.87, "the_cell's_moment_μB": 0, "highest_filled_orbital": {"eV": 1.1, "percent_on_the_guest": 0}, "lowest_empty_orbital": {"eV": 2.2, "percent_on_the_guest": 2}}, "0": {"nearest_atoms_Å": {"Si": [2.36, 2.37, 2.64, 2.66, 2.8, 2.82], "C": [2.52, 2.53, 2.54, 2.54]}, "guest_off_its_site_Å": 0.96, "largest_move_of_a_host_atom_Å": 0.88, "the_cell's_moment_μB": 1, "moment_on_the_guest_μB": 0.01, "highest_filled_orbital": {"eV": 1.91, "percent_on_the_guest": 1}, "lowest_empty_orbital": {"eV": 2.49, "percent_on_the_guest": 2}}}}, "HSE06": {"moments_and_shares": "Hirshfeld's and Voronoi's, in our DFT code", "nearest_atoms_of_the_replaced_atom_Å": {"Si": [1.89, 1.89, 1.89, 1.89]}, "by_charge": {"+3": {"nearest_atoms_Å": {"Si": [2.35, 2.35, 2.36, 2.85, 2.85, 2.85, 2.88], "C": [2.36, 2.37, 2.37]}, "guest_off_its_site_Å": 0.95, "largest_move_of_a_host_atom_Å": 0.58, "the_cell's_moment_μB": 0, "highest_filled_orbital": {"eV": 0.4, "percent_on_the_guest": 12}, "lowest_empty_orbital": {"eV": 2.21, "percent_on_the_guest": 3}}, "+2": {"nearest_atoms_Å": {"Si": [2.31, 2.31, 2.64, 2.64, 2.83, 2.84], "C": [2.53, 2.54, 2.55, 2.56]}, "guest_off_its_site_Å": 0.93, "largest_move_of_a_host_atom_Å": 0.82, "the_cell's_moment_μB": 1, "moment_on_the_guest_μB": 0.01, "highest_filled_orbital": {"eV": 1.3, "percent_on_the_guest": 2}, "lowest_empty_orbital": {"eV": 2.09, "percent_on_the_guest": 2}}, "+1": {"nearest_atoms_Å": {"Si": [2.35, 2.35, 2.64, 2.65, 2.81, 2.83], "C": [2.52, 2.53, 2.54, 2.55]}, "guest_off_its_site_Å": 0.95, "largest_move_of_a_host_atom_Å": 0.86, "the_cell's_moment_μB": 0, "highest_filled_orbital": {"eV": 1.46, "percent_on_the_guest": 1}, "lowest_empty_orbital": {"eV": 2.83, "percent_on_the_guest": 2}}, "0": {"nearest_atoms_Å": {"Si": [2.35, 2.36, 2.64, 2.64, 2.81, 2.83], "C": [2.53, 2.53, 2.55, 2.55]}, "guest_off_its_site_Å": 0.95, "largest_move_of_a_host_atom_Å": 0.87, "the_cell's_moment_μB": 1, "moment_on_the_guest_μB": 0.02, "highest_filled_orbital": {"eV": 2.15, "percent_on_the_guest": 2}, "lowest_empty_orbital": {"eV": 3.04, "percent_on_the_guest": 2}}}}, "DD-RSH-CAM": {"moments_and_shares": "Hirshfeld's and Voronoi's, in our DFT code", "nearest_atoms_of_the_replaced_atom_Å": {"Si": [1.89, 1.89, 1.89, 1.89]}, "by_charge": {"+3": {"is_settled": false, "nearest_atoms_Å": {"Si": [2.35, 2.35, 2.36, 2.85, 2.85, 2.85, 2.9], "C": [2.36, 2.37, 2.37]}, "guest_off_its_site_Å": 0.96, "largest_move_of_a_host_atom_Å": 0.58, "the_cell's_moment_μB": 0, "highest_filled_orbital": {"eV": 0.4, "percent_on_the_guest": 12}, "lowest_empty_orbital": {"eV": 2.46, "percent_on_the_guest": 4}}, "+2": {"is_settled": false, "nearest_atoms_Å": {"Si": [2.31, 2.31, 2.64, 2.65, 2.83, 2.84], "C": [2.53, 2.54, 2.55, 2.56]}, "guest_off_its_site_Å": 0.93, "largest_move_of_a_host_atom_Å": 0.82, "the_cell's_moment_μB": 1, "moment_on_the_guest_μB": 0.01, "highest_filled_orbital": {"eV": 1.27, "percent_on_the_guest": 2}, "lowest_empty_orbital": {"eV": 2.35, "percent_on_the_guest": 2}}, "+1": {"is_settled": false, "nearest_atoms_Å": {"Si": [2.34, 2.34, 2.64, 2.65, 2.81, 2.83], "C": [2.52, 2.53, 2.54, 2.55]}, "guest_off_its_site_Å": 0.95, "largest_move_of_a_host_atom_Å": 0.86, "the_cell's_moment_μB": 0, "highest_filled_orbital": {"eV": 1.42, "percent_on_the_guest": 1}, "lowest_empty_orbital": {"eV": 3.12, "percent_on_the_guest": 2}}, "0": {"is_settled": false, "nearest_atoms_Å": {"Si": [2.35, 2.36, 2.64, 2.65, 2.81, 2.83], "C": [2.53, 2.53, 2.55, 2.55]}, "guest_off_its_site_Å": 0.95, "largest_move_of_a_host_atom_Å": 0.87, "the_cell's_moment_μB": 1, "moment_on_the_guest_μB": 0.01, "highest_filled_orbital": {"eV": 2.16, "percent_on_the_guest": 2}, "lowest_empty_orbital": {"eV": 3.28, "percent_on_the_guest": 2}}}}}, "structure": {"host": {"relaxed_in": "r²SCAN", "relaxed_by": "our DFT code", "cell": {"a": 4.357}, "sites": [["Si", "4a", 0, 0, 0], ["C", "4c", 0.25, 0.25, 0.25]], "starting_structure": "a measured one from the Crystallography Open Database"}, "defect_in_r²SCAN": {"supercell_vectors_Å": [[0.0, -4.357, 8.713], [8.713, 0.0, 4.357], [-4.357, 8.713, 0.0]], "the_16_nearest_atoms_from_the_guest_by_charge_Å": {"+3": [["Si", 0.82, 0.84, -2.01], ["Si", 0.81, -2.02, 0.84], ["Si", -2.03, 0.83, 0.83], ["C", 1.63, 1.63, -0.55], ["C", 1.63, -0.57, 1.65], ["C", -0.57, 1.64, 1.64], ["Si", 2.75, 0.53, 0.54], ["Si", 0.54, 2.75, 0.55], ["Si", 0.53, 0.55, 2.76], ["Si", -1.68, -1.66, -1.65], ["C", 1.67, -0.57, -2.75], ["C", -0.58, 1.68, -2.76], ["C", 1.67, -2.77, -0.55], ["C", -2.78, 1.68, -0.55], ["C", -2.78, -0.56, 1.69], ["C", -0.58, -2.77, 1.7]], "+2": [["Si", 0.57, 1.57, -1.6], ["Si", 0.56, -1.58, 1.59], ["C", 1.28, 2.18, -0.02], ["C", 1.28, -0.02, -2.19], ["C", 1.28, -0.01, 2.2], ["C", 1.27, -2.22, 0.03], ["Si", -2.16, 1.07, 1.08], ["Si", -2.16, -1.09, -1.07], ["Si", 2.38, 1.08, 1.08], ["Si", 2.38, -1.11, -1.08], ["C", -0.93, 2.11, 2.12], ["C", -0.95, -2.15, -2.11], ["C", -0.97, 2.23, -2.24], ["C", -0.97, -2.25, 2.25], ["Si", 0.16, 3.24, 1.07], ["Si", 0.14, -1.11, -3.24]], "+1": [["Si", 0.57, -1.61, 1.62], ["Si", 0.58, 1.58, -1.64], ["C", 1.26, 2.18, -0.03], ["C", 1.26, 0.01, 2.18], ["C", 1.26, -0.04, -2.2], ["C", 1.25, -2.22, 0.01], ["Si", -2.19, 1.05, 1.05], ["Si", -2.19, -1.07, -1.06], ["Si", 2.35, 1.09, 1.07], ["Si", 2.35, -1.12, -1.09], ["C", -0.96, 2.11, 2.1], ["C", -0.98, -2.14, -2.11], ["C", -1.01, 2.22, -2.24], ["C", -1.01, -2.24, 2.23], ["Si", 0.14, 3.24, 1.06], ["C", 3.41, -0.02, -0.01]], "0": [["Si", 0.6, -1.62, 1.61], ["Si", 0.59, 1.61, -1.63], ["C", 1.26, 0.02, 2.18], ["C", 1.26, 2.19, 0.0], ["C", 1.26, -2.2, -0.03], ["C", 1.26, -0.03, -2.21], ["Si", -2.18, 1.06, 1.05], ["Si", -2.18, -1.06, -1.07], ["Si", 2.35, 1.1, 1.08], ["Si", 2.34, -1.1, -1.11], ["C", -0.96, 2.12, 2.1], ["C", -0.98, -2.13, -2.13], ["C", -1.01, -2.23, 2.22], ["C", -1.02, 2.23, -2.24], ["C", 3.41, 0.0, -0.02], ["Si", 0.13, 1.08, 3.23]]}}}, "notes": {"on all the methods": ["Charges from +5 to −3 were calculated, in a supercell of 72 atoms whose images lie 9.7 Å apart. There, at one mean-value k-point, away from Γ, VASP relaxed 98 defect structures with PBEsol, and then, with r²SCAN, the best at each charge that the defect held. A relaxation stops, often at its first step in the second functional, once it is predicted to gain under 4 meV more in the first or 8 meV in the second (16 after its first step), and that gain is counted. One that runs out of steps may have up to 50 meV left. The size correction (after Kumagai and Oba) uses a static permittivity of 9.9. Of the structures in PBEsol, 60 began from random distortions, at charges of +4, +3, +2, +1 and 0. Where PBEsol left other forms near the best there, the lowest few were relaxed in r²SCAN too. Last, six in PBEsol began from the best structure of a nearby charge. That stage found no clearly lower state that is counted. Since the first supercell's size can decide between close structures, two more of them, at a charge of +2, were relaxed in r²SCAN in a larger one too. No clearly lower state came of that. Its best at +5 was so far from stable in PBEsol that it was taken no further.", "At a charge of +1 the larger supercell changed the energy by far more than is usual, so the two cells may have relaxed to different structures, and the energies and levels there are less sure.", "Every value leaves out spin–orbit coupling, which in r²SCAN hardly changes the host's gap.", "The host was relaxed with its symmetry kept. On a coarser k-mesh that both codes took, VASP's gap with the supercell's PAW files differs from our DFT code's in HSE06 by +0.004 eV (+0.2%), and in DD-RSH-CAM by +0.025 eV (+1.0%).", "DD-RSH-CAM's share of exact exchange comes from the electronic permittivity in r²SCAN, and wasn't made self-consistent. Fitted to the screening in the random-phase approximation on r²SCAN's bands, its inverse range is 1.45 Å⁻¹.", "The search can still miss a lower structure. In 91 settled defects of a random sample, twelve further random starting structures at each charge that they held lowered the least energy at some Fermi level by over 0.1 eV in 11, in r²SCAN's first supercell. The median of those falls was 0.4 eV (17% of the gap), and the largest 1.9 eV. Counting unstable charges too, 27 of 424 states fell by over 0.1 eV. This record's values include no such further random structures.", "To scale any error here, 0.1 eV is 4.5% of this crystal's gap in HSE06. The tests and other runs of ours that the methods' notes cite mostly used earlier builds of the programs."], "on r²SCAN": ["Aligned by the mean electrostatic potential, HSE06's valence-band top lies 0.49 eV below r²SCAN's, and its conduction-band bottom 0.01 eV above r²SCAN's, whose gap is 1.72 eV with the supercell's settings. Unless it is said below, a deep level stays put while those edges move, so its depth changes by that edge's shift.", "With r²SCAN, VASP also relaxed the states that are stable or nearly so in a larger supercell, of 144 atoms whose images lie 12.7 Å apart, and corrected them likewise. That changed their energies by −0.17 eV at +4, −0.11 eV at +3, +0.20 eV at +2, +0.58 eV at +1 and +0.05 eV at 0. The results include those changes, while the structures are the first cell's. Any other charge takes the change of the nearest one that was repeated. Counting from the valence-band top, the first cell alone gave (+3/+2) at 0.76 eV; (+2/+1) at 1.31 eV; (+1/0) shallow, about 0.041 eV from the conduction-band bottom by a hydrogen-like model. A still larger cell might move (+3/+2), (+2/+1), (+1/0) and the formation energy by up to as much again, either way.", "At a charge of 0 the electron has a wide orbital made of the band's own states, so that electron's energy is counted from the conduction-band bottom, and moves with it from r²SCAN to HSE06.", "At a charge of 0, with one unpaired electron and 48% of the atoms' spin on two Si, it has 6 Si at 2.36 to 2.82 Å and 4 C at 2.53 Å, where C had 4 Si at 1.89 Å, and lies 1.0 Å off the site, and 2 Si atoms have moved 0.9 Å away from the defect's site. At a charge of +1, it has 6 Si at 2.35 to 2.82 Å and 4 C at 2.52 to 2.55 Å, where C had 4 Si at 1.89 Å, and lies 1.0 Å off the site, and 2 Si atoms have moved 0.9 Å away from the defect's site. At a charge of +2, with one unpaired electron and 45% of the atoms' spin on two Si, it has 4 Si at 2.31 to 2.65 Å and 4 C at 2.53 to 2.56 Å, where C had 4 Si at 1.89 Å, and lies 0.9 Å off the site, and 2 Si atoms have moved 0.8 Å away from the defect's site. At a charge of +3, it has 3 Si at 2.34 Å and 3 C at 2.38 Å, where C had 4 Si at 1.89 Å (of which 1 Si is now 2.88 Å away), and lies 0.9 Å off the site.", "At a charge of +3 the defect can capture an electron from the conduction-band bottom, which frees 1.16 eV. The atoms then move, by 5.2 amu^½ Å in mass-weighted distance, and give 0.55 eV to phonons, so the emission peaks at 0.61 eV. That relaxation includes its change of −0.04 eV from the first supercell to the larger one in r²SCAN, since that cell changed the two charges' energies unequally. Of the first supercell's 0.59 eV, 0.13 eV is the correction for the cell's size, mostly for the ions' polarisation beyond it. The motion and its forces are only those within the cell. By the forces that set off that motion, the phonons' mean energy is 35 meV, and so the Huang–Rhys factor is 16. That makes the band 0.32 eV wide at half its height in the cold, and 0.42 eV at 300 K. The two states' parabolas cross 0.17 eV up, which is the classical barrier to capture without light. Any error in HSE06's gap passes into these energies. Stiff modes rule the phonons' mean energy, so the Huang–Rhys factor is a lower bound. In our tests of an earlier version of this method in GaN, emission peaks were 0.15 to 0.9 eV too low, or 4 to 26% of its gap.", "With the Fermi level at the valence-band top, the formation energy is 11.57 eV at a charge of −1. By these runs that charge is never stable, and in a larger cell the defect may not keep it.", "The supercell's shape and volume were held, and the strain around this Na reaches its images, so the formation energies may be too high or too low.", "The size correction reaches 3.2 eV in the first supercell, so the energy at a charge of +4 and +3 is less sure. The charge +1 is stable by only 0.10 eV, which is within this method's error, so it may not be stable at all.", "The chemical potentials rest on energies at 0 K in r²SCAN, by our DFT code, of the elements, the host and any competing phases, each relaxed within its symmetry and searched for lower magnetic states in small cells. Those phases were picked from lists of known and predicted crystals by earlier calculations and learned potentials' estimates, so one may have been missed. Unmeasured cells that seem to be only the host with a little of the guest weren't counted.", "The formation energy depends only on the difference between the two chemical potentials, and other pairs may give the same.", "Only the nearest neighbours are listed, so longer bonds may be left out."], "on HSE06": ["Our DFT code then relaxed the perfect cell and six of the defect's structures in HSE06, on the same lattice. The perfect cell's atoms hardly moved. The valence-band top is the perfect cell's highest level, moved by HSE06's step from its k-point to the true top, and the gap of 2.2 eV is HSE06's by our DFT code.", "A carrier is widely spread in the hybrid. Such an electron's level is less sure.", "At each structure's end our DFT code searched for a lower electronic state, with the net spin free. The atoms were held in that search, so it can miss a state that is lower only once they have moved. For the states that count it found none more than 0.03 eV lower.", "With r²SCAN, VASP also relaxed the states that are stable or nearly so in a larger supercell, of 144 atoms whose images lie 12.7 Å apart, and corrected them likewise. That changed their energies by −0.17 eV at +4, −0.11 eV at +3, +0.20 eV at +2, +0.58 eV at +1 and +0.05 eV at 0. HSE06 wasn't run in that cell, and its energies at those charges are given the same changes. A still larger cell might move a level by up to as much again, either way. Any other charge takes the change of the nearest one that was repeated.", "No negative state was found to be stable in the gap (though the crossing (0/−1) lies only 0.47 eV inside the conduction band).", "Counting from the valence-band top, the study from r²SCAN's energies, in the same gap, has (+3/+2) at 1.07 eV; (+2/+1) at 1.69 eV; (+1/0) at 1.88 eV.", "At a charge of 0, with one unpaired electron and 33% of the atoms' spin on two Si, it has 6 Si at 2.35 to 2.83 Å and 4 C at 2.54 Å, where C had 4 Si at 1.89 Å, and lies 0.9 Å off the site, and 2 Si atoms have moved 0.9 Å away from the defect's site. At a charge of +1, it has 6 Si at 2.35 to 2.83 Å and 4 C at 2.52 to 2.55 Å, where C had 4 Si at 1.89 Å, and lies 1.0 Å off the site, and 2 Si atoms have moved 0.9 Å away from the defect's site. At a charge of +2, with one unpaired electron, it has 4 Si at 2.31 to 2.64 Å and 4 C at 2.53 to 2.56 Å, where C had 4 Si at 1.89 Å, and lies 0.9 Å off the site, and 2 Si atoms have moved 0.8 Å away from the defect's site. At a charge of +3, it has 6 Si at 2.35 to 2.85 Å and 3 C at 2.37 Å, where C had 4 Si at 1.89 Å (of which 1 Si is now 2.88 Å away), and lies 1.0 Å off the site.", "The defect's own relaxation in HSE06 gained 0.01 eV at +4, 0.01 eV at +3, 0.02 eV at +2, 0.02 eV at +1, 0.02 eV at 0 and 0.02 eV at −1. At a charge of 0 a carrier has a wide orbital, which in so small a cell gains up to 0.18 eV too much by exchange with itself, so it may be bound that much less.", "The atoms then move, by 5.3 amu^½ Å in mass-weighted distance, and give 0.30 eV to phonons, so the emission peaks at 0.82 eV. That relaxation includes its change of +0.07 eV from the first supercell to the larger one in r²SCAN, since that cell changed the two charges' energies unequally. Of the first supercell's 0.23 eV, 0.03 eV is the correction for the cell's size, mostly for the ions' polarisation beyond it. The motion and its forces are only those within the cell. By the forces that set off that motion, the phonons' mean energy is 66 meV. That makes the band 0.33 eV wide at half its height in the cold, and 0.36 eV at 300 K. The two states' parabolas cross 0.56 eV up, which is the classical barrier to capture without light. Any error in HSE06's gap passes into these energies. Stiff modes rule the phonons' mean energy, and far softer ones the atoms' motion, so that Huang–Rhys factor can't be trusted. This hybrid's light, as it's calculated here, wasn't checked against measurement.", "The charge +1 is stable by only 0.08 eV, which is within this method's error, so it may not be stable at all.", "Only the nearest neighbours are listed, so longer bonds may be left out."], "on DD-RSH-CAM": ["Our DFT code then relaxed the perfect cell and six of the defect's structures in DD-RSH-CAM, on the same lattice. The perfect cell's atoms hardly moved. The valence-band top is the perfect cell's highest level, moved by DD-RSH-CAM's step from its k-point to the true top, and the gap of 2.4 eV is DD-RSH-CAM's by our DFT code. DD-RSH-CAM's share of exact exchange falls from 100% at short range to 15% at long range, which is the inverse of the crystal's electronic permittivity, and is half way between at 0.3 Å.", "At each structure's end our DFT code searched for a lower electronic state, with the net spin free. The atoms were held in that search, so it can miss a state that is lower only once they have moved. For the states that count it found none more than 0.03 eV lower.", "With r²SCAN, VASP also relaxed the states that are stable or nearly so in a larger supercell, of 144 atoms whose images lie 12.7 Å apart, and corrected them likewise. That changed their energies by −0.17 eV at +4, −0.11 eV at +3, +0.20 eV at +2, +0.58 eV at +1 and +0.05 eV at 0. DD-RSH-CAM wasn't run in that cell, and its energies at those charges are given the same changes. A still larger cell might move a level by up to as much again, either way. Any other charge takes the change of the nearest one that was repeated.", "Its levels in DD-RSH-CAM aren't settled, since at a charge of 0 a carrier has a wide orbital, which in so small a cell gains up to 0.3 eV too much by exchange with itself.", "Counting from the valence-band top, the study from r²SCAN's energies, in HSE06's gap of 2.2 eV, has (+3/+2) at 1.07 eV; (+2/+1) at 1.69 eV; (+1/0) at 1.88 eV. That puts (+3/+2) 1.16 eV, (+2/+1) 0.54 eV and (+1/0) 0.34 eV below HSE06's conduction-band bottom.", "These further numbers aren't settled. By DD-RSH-CAM's own states, at +4, +3, +2, +1, 0 and −1, (+3/+2) lies 1.18 eV below the conduction-band bottom, (+2/+1) lies 0.69 eV below the conduction-band bottom and (+1/0) lies 0.50 eV below the conduction-band bottom. The energy of so spread an electron depends on the cell. At its one k-point, the perfect crystal's lowest empty level lies 0.74 eV above the conduction-band bottom, and the electron gains up to 0.31 eV by exchange with itself."]}, "run_times": ["HSE06 single point, with a search for lower states, in our DFT code (72 atoms): 85 s on 8 vCPUs (AMD EPYC).", "HSE06 relaxation, with a search for lower states, in our DFT code (72 atoms): 34 s on 8 vCPUs (AMD EPYC).", "HSE06 band edges of the host in our DFT code (2 atoms): 5 s on 16 vCPUs (AMD EPYC).", "HSE06 relaxation, with a search for lower states, in our DFT code, 6 runs (72 atoms): 13 to 30 s each on one H200.", "DD-RSH-CAM single point, with a search for lower states, in our DFT code (72 atoms): 107 s on 8 vCPUs (AMD EPYC).", "DD-RSH-CAM relaxation, with a search for lower states, in our DFT code (72 atoms): 48 s on 8 vCPUs (AMD EPYC).", "DD-RSH-CAM band edges of the host in our DFT code (2 atoms): 7 s on 16 vCPUs (AMD EPYC).", "DD-RSH-CAM relaxation, with a search for lower states, in our DFT code, 6 runs (72 atoms): 16 to 30 s each on one H200.", "HSE06 single point, with a search for lower states, in our DFT code (72 atoms): 13 s on one H200.", "HSE06 single point of a reference in our DFT code, 2 runs (1 to 4 atoms): 16 s each on 8 vCPUs (AMD EPYC).", "r²SCAN single point, with a search for lower states, in our DFT code, 5 runs (72 atoms): 36 to 142 s each on 8 vCPUs (AMD EPYC, Intel Xeon).", "r²SCAN single point of a reference in our DFT code, 2 runs (1 to 4 atoms): 4 to 5 s each on 8 vCPUs (AMD EPYC, Intel Xeon).", "G₀W₀ of the host in our DFT code (2 atoms): 5 s on 16 vCPUs (AMD EPYC).", "G₀W₀ of a doped supercell in our DFT code, 2 runs (72 atoms): 25 to 56 s each on 16 vCPUs (AMD EPYC, Intel Xeon)."]}